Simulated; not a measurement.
{"formula": "Sc8C3OS3", "space_group": "R-3m", "property": "plasma frequency and Fermi velocity", "method": {"name": "r²SCAN", "program": "The DFT code and BoltzTraP2 26.3.1", "known_error": "In our tests on 28 metals, its plasma frequencies missed the measured ones by 13% in the median and were mostly too high, most of all in the magnets Fe and FeSn, at 1.7 and 2.6 times the measured."}, "notes": ["BoltzTraP2 interpolated the bands from 111 irreducible k-points. The sums over the Fermi surface are at 300 K, without spin–orbit coupling. The plasma frequency is Drude's, unscreened. All electrons are taken to have one mean free path λ, which isn't calculated. Correlations that make electrons heavier are left out."], "structure": {"cell": {"a": 6.802, "c": 17.426}, "sites": [["Sc", "6c", 0, 0, 0.2364], ["Sc", "18h", 0.1627, 0.8373, 0.0964], ["C", "9d", 0.5, 0, 0.5], ["O", "3b", 0, 0, 0.5], ["S", "9e", 0.5, 0, 0]], "relaxed_in": "r²SCAN", "starting_structure": "a calculated one from the Alexandria database"}, "values": {"plasma_frequency_eV": 2.71, "rms_fermi_velocity_1e5_m_per_s": 3.48, "resistivity_times_mean_free_path_1e-16_ohm_m2": 26.1, "lowest_plasma_frequency_eV": 2.31, "highest_plasma_frequency_eV": 2.89, "resistivity_times_mean_free_path_along_best_axis_1e-16_ohm_m2": 23.1, "resistivity_times_mean_free_path_along_worst_axis_1e-16_ohm_m2": 35.2}, "ground_state": {"method": "r²SCAN", "program": "dft", "energy_above_hull_meV_per_atom": 27, "magnetic_order": "none"}, "notes_on_the_results": {"notes": ["The plasma frequency is 2.89 eV in the ab plane and 2.31 along c, with a root mean square of 2.71. On their own k-mesh, these sums have 0.36 states per eV and atom at the Fermi level.", "The resistivity times λ is 23.1 × 10⁻¹⁶ Ω m² in the ab plane and 35.2 along c, with a harmonic mean of 26.1."]}, "run_times": {"this_property": ["r²SCAN single point with band energies, 3 runs (15 atoms, 6×6×6 k-mesh): from 9 s (bands at 44 k-points) to 28 s (bands at 320 k-points) on 16 vCPUs (AMD EPYC), summing to 50 s.", "BoltzTraP2, band interpolation and Boltzmann transport, 2 runs (15 atoms, 3 bands): 3 s (44 irreducible k-points) and 3 s (111 irreducible k-points) on 4 vCPUs (AMD EPYC).", "Together these used 14 vCPU-minutes."]}}